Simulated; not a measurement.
{"formula": "Cu4HfTe4", "space_group": "I-42m", "property": "Seebeck coefficient against doping and temperature", "of": {"carriers": "holes"}, "method": {"name": "Boltzmann equation at a constant relaxation time, on HSE06's bands with spin–orbit coupling, as our own script fitted them to its levels and r²SCAN's", "program": "The DFT code and BoltzTraP2 26.3.1", "known_error": "In our only tests with gaps over 1 eV in r²SCAN, on three oxides and TiCoSb, whose gaps reach 2.2 eV, it fell short of all 14 measured coefficients, typically by a third."}, "notes": ["BoltzTraP2 interpolated the bands from 188 k-points that symmetry leaves distinct, and misses further points near the edges by about 2 meV.", "Each mass is that of one parabolic band with as many holes and the same conductivity or Seebeck coefficient.", "The values without an axis are for grains of all orientations side by side.", "While one sign of carrier conducts, the coefficient depends on how the relaxation time changes with energy, and not on its length. The second set of values has scattering in proportion to the density of states, which in doped crystals missed measurements by more, nearly always falling short, and sometimes had the wrong sign.", "Doping only moves the Fermi level in the static crystal's bands, which is crude at 10²¹ per cm³. Phonon drag and polarons are left out, and whether the crystal can be so doped or so heated isn't calculated.", "The remaining notes are on the crystal's structure and ground state.", "r²SCAN+rVV10 puts Cu's and Ag's filled d levels too high, so such a compound's gap is typically 0.6 to 1.1 eV too narrow, and can close."], "caution": "Some of these results are doubtful; see the notes after them.", "values": {"net_doping_per_cm3": [1e+18, 1e+19, 1e+20, 1e+21], "seebeck_coefficient_microvolt_per_K": {"300 K": [483, 295, 158, 76], "600 K": [653, 456, 275, 129], "900 K": [731, 533, 340, 164]}, "seebeck_coefficient_with_scattering_by_density_of_states_microvolt_per_K": {"300 K": [374, 185, 56, 28], "600 K": [513, 318, 147, 59], "900 K": [603, 406, 220, 89]}, "seebeck_coefficient_by_axis_microvolt_per_K": {"a": {"300 K": [477, 289, 154, 77], "600 K": [650, 454, 273, 130], "900 K": [729, 532, 339, 164]}, "c": {"300 K": [502, 313, 168, 71], "600 K": [661, 464, 279, 126], "900 K": [734, 536, 341, 165]}}, "conductivity_over_relaxation_time_1e18_per_ohm_m_s": {"300 K": [0.032, 0.31, 2.6, 24], "600 K": [0.026, 0.26, 2.5, 23], "900 K": [0.023, 0.23, 2.3, 21]}, "conductivity_over_relaxation_time_by_axis_1e18_per_ohm_m_s": {"a": {"300 K": [0.036, 0.35, 2.8, 25], "600 K": [0.028, 0.28, 2.6, 24], "900 K": [0.025, 0.25, 2.4, 22]}, "c": {"300 K": [0.024, 0.24, 2.2, 22], "600 K": [0.022, 0.22, 2.1, 20], "900 K": [0.02, 0.2, 2.0, 18]}}, "undoped_seebeck_coefficient_microvolt_per_K": {"900 K": -72}, "undoped_seebeck_coefficient_with_scattering_by_density_of_states_microvolt_per_K": {"900 K": 56}, "undoped_seebeck_coefficient_by_axis_microvolt_per_K": {"a": {"900 K": 124}, "c": {"900 K": -376}}, "undoped_conductivity_over_relaxation_time_1e18_per_ohm_m_s": {"900 K": 7.7e-05}, "undoped_conductivity_over_relaxation_time_by_axis_1e18_per_ohm_m_s": {"a": {"900 K": 7e-05}, "c": {"900 K": 9e-05}}, "undoped_carriers_of_each_sign_per_cm3": {"900 K": 1600000000000000.0}, "fermi_level_below_the_valence_band_top_eV": {"300 K": [-0.07, -0.01, 0.07, 0.22], "600 K": [-0.23, -0.11, 0.02, 0.2], "900 K": [-0.42, -0.24, -0.06, 0.17]}, "conductivity_mass_in_electron_masses": {"300 K": [0.88, 0.91, 1.1, 1.2], "600 K": [1.1, 1.1, 1.1, 1.2], "900 K": [1.2, 1.2, 1.2, 1.3]}, "seebeck_mass_in_electron_masses": {"300 K": [0.92, 0.98, 1.4, 2.6], "600 K": [1.7, 1.7, 1.9, 2.5], "900 K": [2.1, 2.1, 2.2, 2.3]}, "highest_power_factor_over_relaxation_time_1e10_W_per_m_K2_s": {"300 K": 14, "600 K": 38, "900 K": 56}, "doping_at_that_power_factor_per_cm3": {"300 K": 1e+21, "600 K": 1e+21, "900 K": 1e+21}, "seebeck_coefficient_at_that_power_factor_microvolt_per_K": {"300 K": 76, "600 K": 129, "900 K": 164}, "with_a_coefficient_of_at_least_100_microvolt_per_K": {"highest_power_factor_over_relaxation_time_1e10_W_per_m_K2_s": {"300 K": 12}, "doping_at_that_power_factor_per_cm3": {"300 K": 5e+20}, "seebeck_coefficient_at_that_power_factor_microvolt_per_K": {"300 K": 101}}, "gap_of_these_bands_eV": 1.88}, "structure": {"cell": {"a": 5.973, "c": 12.214}, "sites": [["Cu", "4c", 0, 0.5, 0], ["Cu", "4e", 0, 0, 0.2327], ["Hf", "2a", 0, 0, 0], ["Te", "8i", 0.2357, 0.2357, 0.3721]], "relaxed_in": "r²SCAN+rVV10", "starting_structure": "a calculated one from the Alexandria database"}, "ground_state": {"method": "r²SCAN+rVV10", "program": "dft", "energy_above_hull_meV_per_atom": 54, "magnetic_order": "none"}, "notes_on_the_results": {"notes": ["The bands are r²SCAN's, corrected by a fit to HSE06's own levels at 47 k-points. Near the edges the fit misses a point that is left out of it by about 8 meV, on average.", "The bands have a gap of 1.88 eV, against a gap of 1.31 eV in r²SCAN with spin–orbit coupling.", "Within 0.3 eV of their top, the valence bands have maxima at Γ (one valley), at Γ (one valley, 0.12 eV lower) and at a point near k = (0.44, 0.44, 0) (4 valleys, in one spin–orbit branch, 0.14 eV lower). Here k is in the reciprocal axes of the conventional cell. Valleys with a barrier of under 15 meV between them count as one. Where the coupling parts the spins, a valley that is named for a point may lie beside it.", "The undoped values hang on the gap, and the coefficient above all on the assumption that electrons and holes have the same relaxation time. At 900 K the two sets disagree even in its sign, so the bands alone don't settle it. At 900 K they hold only for a perfect crystal, since a real one's defects can outnumber so few carriers. At 900 K the coefficient can be tens of μV/K off, since the sums count no state over 18 kT from the Fermi level. At 300 and 600 K the gap is too wide for the sums to give them.", "The highest power factor is sought among the dopings of 10¹⁷ to 10²¹ per cm³ that give the coefficient the carriers' own sign, and leave the Fermi level within 0.5 eV of the gap. At 300, 600 and 900 K it is still rising at one of those limits. At 300 K its coefficient is under 100 μV/K in size, so the carriers' own conduction of heat would leave a poor thermoelectric."]}, "run_times": {"this_property": ["r²SCAN single point, 2 runs (9 atoms): 8 s (75 k-points) and 18 s (200 k-points) on 4 vCPUs (AMD EPYC).", "r²SCAN single point with band energies, 3 runs (9 atoms, 75 k-points): from 11 s (bands at 6 k-points) to 26 s (bands at 49 k-points) on 4 vCPUs (AMD EPYC), summing to 54 s.", "r²SCAN+SOC single point with band energies, 5 runs (9 atoms, 75 k-points): from 17 s (bands at 23 k-points) to 64 s (bands at 71 k-points) on 16 vCPUs, summing to 2.6 min.", "r²SCAN+SOC single point with band energies, 2 runs (9 atoms, 75 k-points): 32 s (bands at 5 k-points) and 32 s (bands at 4 k-points) on 4 vCPUs (Intel Xeon).", "Gaussian-process model of a hybrid's correction to the bands, 4 runs: 1 to 3 s each on 4 vCPUs (AMD EPYC), summing to 8 s.", "HSE06+SOC single point with band energies, 3 runs (9 atoms, 16 k-points, light settings): from 2.1 min (bands at 12 k-points) to 3.4 min (bands at 18 k-points) on 16 vCPUs (AMD EPYC), summing to 8.2 min.", "BoltzTraP2, band interpolation and Boltzmann transport (9 atoms, 18 bands, 188 irreducible k-points): 6 s on 4 vCPUs (AMD EPYC).", "BoltzTraP2, band interpolation and search for valleys (9 atoms, 18 bands, 188 irreducible k-points): 2 s on 4 vCPUs (AMD EPYC).", "Together these used 3.1 vCPU-hours."]}}